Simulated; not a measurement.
{"property": "adsorption energy", "adsorbate": "aniline", "adsorbate_name": "aniline", "adsorbate_formula": "C6H7N", "surface": "a free monolayer of WSe₂", "series": ["Adsorption of aniline on layered materials, changing the material"], "definition": "The energy of the slab with one adsorbate, less those of the relaxed clean slab and the free adsorbate, so that a negative one means binding. It has no zero-point, thermal or spin–orbit term.", "method": "Plane-wave PAW DFT, with a dipole correction and Gaussian smearing of 0.01 eV, extrapolated to none. r²SCAN+rVV10 relaxed the slabs at a cutoff of 570 eV with a shifted 2×2 mesh. rev-vdW-DF2, RPBE-D3, HSE06-D3 and ωB97M-V are self-consistent single points on those structures, at 510 eV (570 for ωB97M-V). D3 is the dftd3 library's, with zero damping for RPBE and Becke–Johnson damping for HSE06. The free adsorbate is in a box, at Γ, relaxed from a conformer that the learned potential OrbMol chose. The DFT code's cutoffs are the middle of a smooth edge, and its single points have its search for lower electronic states. The slab's runs have no spin, and that with the adsorbate was tested for a magnetic state.", "slab": "The sheet has the bulk crystal's lattice, and one atom is held so that it can't drift. Its cell has 32 Se and 16 W, and one adsorbate on one side, which is 0.66 per nm².", "search": "The learned potential PET-MAD with D3 and another learned potential proposed poses from 240 starts and 54 further moves. DFT took a few steps in 10 trials, and went on to relax 5. The search was for the whole molecule, and didn't look for its reactions, whose products may lie much lower. Starts were put in contact, so a barrier may lie between the gas and a structure here.", "known_errors": "Against 9 measured energies of hydrocarbons, N₂ and CO on graphite or graphene, r²SCAN+rVV10 passed our check. It missed them by 0.01 eV on average (3% of their mean), and changes between like cases by 0.02 eV (7%). The other methods' errors in the energies were 6% in rev-vdW-DF2 and 6% in RPBE-D3. No other layered crystal was checked, so this case counts as unchecked. In 76 adsorptions of molecules on silicon and, less often, its oxide and nitride, mostly weak ones, the mean differences from our values corrected to CCSD(T) were 8% (0.05 eV) for r²SCAN+rVV10, 10% for rev-vdW-DF2, 12% for ωB97M-V, 15% for RPBE-D3 and 17% for HSE06-D3. In 70 random cases, two searches that were at least as thorough as this one differed by over 0.05 eV in five (by up to 1.2 eV, or about 50%), and in a sixth only one of them found a minimum with the molecule whole. So a lower structure is missed in a few per cent or more. In 25 cases, 1.3 to 2 times the area moved the energy by 0.02 eV on average (1%), and 0.19 at most. In 27 cases on nine crystalline faces, a slab half as thick again moved it by 0.01 eV on average (1%) and 0.08 at most, but on rutile TiO₂(110) the thickness moved it by up to 0.3 eV (12%).", "adsorption_energy_eV": {"r²SCAN+rVV10": -0.62, "rev-vdW-DF2": -0.56, "RPBE-D3": -0.7, "HSE06-D3": -0.89, "ωB97M-V": -0.74}, "agreement": "The 5 functionals agree on the sign. They span 0.33 eV, or 53% of r²SCAN+rVV10's value.", "log10_of_the_desorption_rate_per_s": {"about": "Only an estimate, which takes the binding energy for the barrier. Its prefactor of 1e16 per second is assumed, and could be off by two or three powers of ten. Each 0.1 eV of error in the energy is about another, and r²SCAN+rVV10 mostly binds too strongly, so the true rate is probably higher, and may lie outside the range. A reaction may come first.", "150 °C": {"r²SCAN+rVV10": 9, "range_over_the_functionals": [5, 9]}, "300 °C": {"r²SCAN+rVV10": 11, "range_over_the_functionals": [8, 11]}}, "in_r²SCAN+rVV10": {"geometry": {"about": "A bond here is a distance within 0.4 Å of the sum of two covalent radii, or 0.3 Å with H.", "binding": "No atom of it is within bonding distance of the surface, and it has no ordinary hydrogen bond.", "pair_that_comes_nearest_to_a_bond_ang": {"adsorbate C to surface Se": 3.48}, "height_of_its_lowest_C_over_the_outermost_Se_ang": 3.2, "largest_move_in_the_slab_but_for_H_ang": {"Se": 0.01}, "shortest_distance_to_its_periodic_images_ang": 7.84}, "parts_of_the_energy_eV": {"straining_the_slab": 0.0, "straining_the_adsorbate": 0.0, "joining_the_two_in_those_shapes": -0.62}, "rVV10's_term_within_the_whole_eV": -0.4, "bader_charges_e": {"net_on_the_adsorbate's_atoms": 0.03}, "dipole_of_the_free_adsorbate_debye": 1.7, "shift_of_the_vacuum_level_on_adsorption_eV": 0.06, "structure": {"about": "In Å, from the slab's nearest atom, with z along the outward normal.", "cell_ang": [[13.2, 0.0, 0.0], [-6.6, 11.431, 0.0], [0.0, 0.0, 24.0]], "adsorbate": ["N 1.65 0.01 3.31", "C 1.65 -1.37 3.22", "C 2.86 -2.09 3.21", "C 2.85 -3.47 3.20", "C 1.66 -4.18 3.20", "C 0.46 -3.48 3.21", "C 0.45 -2.09 3.21", "H 2.49 0.47 2.99", "H 0.81 0.47 2.99", "H 3.80 -1.54 3.22", "H 3.80 -4.01 3.20", "H 1.66 -5.26 3.20", "H -0.49 -4.01 3.20", "H -0.49 -1.55 3.22"], "nearest_atoms_of_the_slab": ["Se 0.00 0.00 0.00", "Se 3.30 0.00 0.00", "Se 1.65 -2.85 -0.01", "Se 4.95 -2.85 0.00", "Se -1.64 -2.85 0.00", "Se 3.30 -5.71 0.01", "Se 0.01 -5.71 0.01", "Se 1.65 2.86 0.01", "Se 6.60 0.01 0.00", "Se -3.30 0.01 0.00"]}}, "orbital_levels_from_the_vacuum_eV": {"about": "A thin slab's edges differ from a thick crystal's, and may be those of either face. An empty level within 1.2 eV of the vacuum is left out.", "r²SCAN+rVV10": {"clean_slab_over_the_whole_zone": {"highest_filled": -5.35, "lowest_empty": -3.65}, "free_adsorbate": {"highest_filled": -5.13}, "clean_slab_on_the_mesh": {"highest_filled": -5.4, "lowest_empty": -3.58}, "with_the_adsorbate_on_the_mesh": {"highest_filled": -5.45, "lowest_empty": -3.63, "shares_of_those_on_the_adsorbate": [0.46, 0.0]}}, "HSE06": {"clean_slab_over_the_whole_zone": {"highest_filled": -5.48, "lowest_empty": -3.44}, "free_adsorbate": {"highest_filled": -5.62}, "clean_slab_on_the_mesh": {"highest_filled": -5.54, "lowest_empty": -3.36}, "with_the_adsorbate_on_the_mesh": {"highest_filled": -5.62, "lowest_empty": -3.44, "shares_of_those_on_the_adsorbate": [0.01, 0.0]}}}, "runs_below": "They are those on the slab with its adsorbate, and any that ran out of memory. The references' had like inputs, and are left out with their warnings. The first steps were stopped after six on purpose, which the DFT code can call a failure.", "run_times": ["relaxations with a learned potential, and not DFT (62 atoms): 29 s on one shared H100.", "search for poses with the learned potential PET-MAD-S 1.6.0 and D3 (62 atoms): 1,060 s on 16 vCPUs (AMD EPYC).", "r²SCAN+rVV10 first steps from several poses in the DFT code, 3 runs (62 atoms): 490 to 1,167 s each on 8 vCPUs (AMD EPYC).", "r²SCAN+rVV10 relaxation, 5 runs (62 atoms): 100 to 1,055 s each on 8 vCPUs (AMD EPYC).", "r²SCAN+rVV10 single point, 2 runs (62 atoms): 641 to 752 s each on 16 vCPUs (AMD EPYC).", "rev-vdW-DF2 and RPBE single points (62 atoms): 113 s on 8 vCPUs (AMD EPYC).", "HSE06 single point (62 atoms): 21 s on one H200.", "ωB97M-V single point (62 atoms): 62 s on one H200."]}